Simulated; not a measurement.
{"formula": "SiB3", "space_group": "Imma", "property": "point defect", "of": {"defect": "Ga on Si's site", "site": ["Si", "8h", 0, 0.1545, 0.0025]}, "method": {"name": "r²SCAN supercell at one k-point, searched from several starting structures in PBEsol, corrected for its size, and set against HSE06's band edges", "program": "VASP 6.6.1, with our DFT code for the band edges and the permittivity, and pydefect 0.10.1 for the correction", "known_error": "Twenty-four acceptors' levels were 0.26 eV from measured ones on average, and mostly too deep; formation energies were 0.5 eV off for Schottky and Frenkel pairs, nearly all in halides, and a like calculation of neutral oxygen vacancies was 0.8 eV off."}, "notes": ["Only the nearest neighbours are listed, so longer bonds may be left out.", "The remaining notes are on the crystal's structure and ground state.", "The gap in r²SCAN is typically 20 to 30% too narrow, by our tests."], "caution": "Some of these results are doubtful; see the notes after them.", "values": {"host_band_gap_eV": 2.18, "stable_charges": [0, -1], "further_charges_may_be_stable": true, "transition_levels": [{"charges": "0/-1", "above_valence_band_eV": 1.09, "below_conduction_band_eV": 1.09}], "formation_energy_with_fermi_level_at_valence_band_top_eV": {"0": 0.82, "-1": 1.91}, "formation_energy_with_fermi_level_in_mid_gap_eV": 0.82, "growth_for_these_energies": {"favours_the_defect": "most", "chemical_potentials_from_elements_at_0_K_eV": {"Ga": 0.0, "Si": -0.17}, "in_equilibrium_with": ["elemental B", "elemental Ga"]}, "unpaired_electrons": {"0": 1, "-1": 0}, "capture_of_a_carrier": {"charge_before": 0, "captures": "electron", "zero_phonon_line_eV": 1.09, "relaxation_energy_eV": 0.23, "mean_phonon_energy_meV": 84, "huang_rhys_factor": 2.7, "classical_barrier_to_nonradiative_capture_eV": 0.82, "emission_peak_if_radiative_eV": 0.86, "emission_width_at_300_K_eV": 0.34}}, "structure": {"cell": {"a": 8.363, "b": 12.555, "c": 6.205}, "sites": [["Si", "8h", 0, 0.1545, 0.0025], ["Si", "8i", 0.2315, 0.25, 0.5637], ["B", "8h", 0, 0.0691, 0.7286], ["B", "8h", 0, 0.0744, 0.2764], ["B", "16j", 0.1107, 0.1126, 0.5027], ["B", "16j", 0.1749, 0.0016, 0.3447]], "relaxed_in": "r²SCAN", "starting_structure": "a calculated one from the Materials Project"}, "ground_state": {"method": "r²SCAN", "program": "our DFT code", "energy_above_hull_meV_per_atom": 0, "magnetic_order": "none"}, "notes_on_the_results": {"notes": ["Charges from +1 to −1 were calculated, in a supercell of 128 atoms whose images lie 10.4 Å apart. There, at one mean-value k-point, away from Γ, VASP relaxed seven defect structures with PBEsol, and then, with r²SCAN, the best at each charge that the defect held. A relaxation stops, often at its first step in the second functional, once it is predicted to gain under 4 meV more in the first or 8 meV in the second, and that gain is counted. One that runs out of steps may have up to 50 meV left. The size correction (after Kumagai and Oba) uses a static permittivity of 8.9 to 15.3 by axis. Of two sites it is on the one that is lowest at a charge of −1, by 0.36 eV in PBEsol. Its other charges were started only there, and on another site its levels may differ.", "Aligned by the mean electrostatic potential, HSE06's valence-band top lies 0.53 eV below r²SCAN's, and its conduction-band bottom 0.11 eV above r²SCAN's, whose gap is 1.54 eV with the supercell's settings. Unless it is said below, a deep level stays put while those edges move, so its depth changes by that edge's shift.", "It isn't clear whether one of its orbitals shifts with a band edge from r²SCAN to HSE06, which leaves its donor level (between 1.69 and 2.18 eV below the conduction-band bottom) unsettled.", "At a charge of −1, it has 2 B at 1.97 to 2.01 Å and 1 Si at 2.42 Å, where Si had 2 B at 1.98 to 2.01 Å and 1 Si at 2.40 Å. At a charge of 0, with one unpaired electron and 58% of the atoms' spin on one Ga and two B, it has 2 B at 2.08 Å and 1 Si at 2.39 Å, where Si had 2 B at 1.98 to 2.01 Å and 1 Si at 2.40 Å.", "At a charge of 0 the defect can capture an electron from the conduction-band bottom, which frees 1.09 eV. The atoms then move, by 1.0 amu^½ Å in mass-weighted distance, and give 0.23 eV to phonons, so the emission peaks at 0.86 eV. Of that relaxation, 0.02 eV is the correction for the cell's size, mostly for the ions' polarisation beyond it. The motion and its forces are only those within the cell. By the forces that set off that motion, the phonons' mean energy is 84 meV, and so the Huang–Rhys factor is 2.7. That makes the band 0.32 eV wide at half its height in the cold, and 0.34 eV at 300 K. The two states' parabolas cross 0.82 eV up, which is the classical barrier to capture without light. Any error in HSE06's gap passes into these energies. Stiff modes rule the phonons' mean energy, so the Huang–Rhys factor is a lower bound. In our tests in GaN, this method's emission peaks were 0.15 to 0.9 eV too low.", "These numbers aren't settled, and are only for information. With the Fermi level at the valence-band top, the formation energy came out at 1.39 eV at a charge of +1.", "With the Fermi level less than 0.27 eV below the conduction-band bottom its energy is below zero, so it would form until it had pushed the Fermi level back."]}, "run_times": {"this_property": ["Our DFT code, r²SCAN single point (32 atoms, 32 k-points): 9 s on 4 vCPUs (AMD EPYC).", "Our DFT code, HSE06 single point with band energies (32 atoms, 36 k-points, bands at 2 k-points): 71 s on 16 vCPUs (AMD EPYC).", "Our DFT code, r²SCAN single point with band energies (32 atoms, 75 k-points, bands at 4 k-points): 5 s on 16 vCPUs (AMD EPYC).", "Our DFT code, r²SCAN DFPT Γ-point phonons, permittivity and Born charges with their ground state (32 atoms, 72 k-points, further k-points of its own for the field's response): 85 s on 16 vCPUs (AMD EPYC).", "pydefect, finite-size charge corrections, 9 runs: 2 to 3 s each on 4 vCPUs, summing to 23 s.", "Its runs, timed or not, include those on the perfect crystal, and any on an element, but not those behind its hull of competing phases."]}}